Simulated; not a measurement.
{"property": "hyperfine couplings of a paramagnetic defect, as ESR and ENDOR would see them", "host": "4H-SiC", "formula": "SiC", "defect": "Al on a site of Si", "symbol": "Al_Si", "charge": 0, "spin_S": "1/2", "lies_on": "the hexagonal site of Si", "method": "Every coupling is calculated by DFT, and not measured, in the plane-wave PAW program VASP 6.6.1 (a patched build), with the tensors as in Szász, Hornos, Marsman and Gali (Phys. Rev. B 88, 075202). Each is under its method's name: the screened hybrid HSE06; DD-PBE0, an unscreened hybrid with a share of 1/ε∞ = 0.151 of exact exchange (with ε∞ from r²SCAN in our DFT code); the meta-GGA r²SCAN; or the GGA PBEsol. With less exact exchange a trapped carrier tends to spread further. The cell has 160 sites, on r²SCAN's lattice from our DFT code, with the Γ point alone, a cutoff of 400 eV and the PAW files Al_GW, C and Si_GW. The starting structure and the spin came from an earlier search over sites, shapes and spins, in r²SCAN and HSE06 in our DFT code. HSE06 relaxed it at that spin, aiming at forces under 0.05 eV/Å. Each method was then made self-consistent at that one structure and spin, from HSE06's orbitals. To show the one k-point's error, which is probably smaller in the hybrids, PBEsol was also run on a 2×2×2 Monkhorst–Pack mesh. The contact term includes VASP's perturbative term for the core's polarisation at C, which VASP finds with a GGA's potential in every method. It leaves out the frozen core's polarisation at Al and Si. The calculation is scalar-relativistic, with no spin–orbit coupling, and so has no g shift and no orbital term. It has no vibrations either. Nuclear spins, moments and abundances are from EasySpin's table, after Stone (IAEA INDC(NDS)-0658 and 0650).", "lab_check": "For nuclei other than transition-metal guests' own, the method passed its check against 73 measured couplings of 45 centres: HSE06's median error in a coupling's size was 7%, with 65 within 30%. DD-PBE0's was 7%, r²SCAN's 10% and PBEsol's 19%. HSE06's median error in 16 measured quadrupole couplings' sizes was 8%, and 58 of 71 centres had the point group of their source's model. Signs weren't checked, and many of the measured values were read from abstracts or from others' tables. Another 8 measured centres have no finished calculation.", "known_error": "In tests in HSE06 on a few centres, the largest coupling of the atom with the most spin changed by up to 7% in a cell twice as large (5 centres, in SiC, AlN, Si₃N₄ and HfO₂), by up to 3% with a higher cutoff and finer grids (9 centres), and by under 1% when relaxed further (10). In the first two of those tests, weaker couplings changed by up to 11% and 6%. All of those were at the Γ point. For five more centres in smaller cells of InGaZnO₄, In₂O₃ and ZnO, three of them at a mean-value point, the higher cutoff and finer grids changed none by over 4%. In narrower gaps the spin reaches further, and the errors are larger: for Se⁺ in Si, in PBEsol, 512 sites on a mesh changed the nearest Si's coupling by about 20%, and a weaker one by over a factor of two. Each PAW file was tested on a few small radicals or free ions, against all-electron X2C in PySCF in the same functional, with the coupling's operator by our own code. Each isotope below has VASP's error in a for the worst test with s-like spin, and for the worst with pure p or d spin, whose a comes from polarisation alone, where there was such a test. Those errors are percentages of the all-electron HSE06 value, and a positive one lies on the side away from zero. With p or d spin, much of r²SCAN's and PBEsol's difference from HSE06 in a is this error in the core's treatment, so b and the atoms' spins compare the functionals more fairly. The field gradients weren't tested in that way. Quadrupole couplings of B, Zn, Ga, Ge and In may be somewhat off. Searching 61 defects again, with three times the random moves, found a lower state at 7 of their 183 stable charges (4%).", "definitions": "Couplings are for H = S·A·I, with the state's whole spin S, and include the sign of the isotope's magnetic moment. The isotropic part a is the contact term. The axial part b is half of the dipolar principal value of largest size, so an axial tensor has a + 2b along its axis and a − b across it. At g = 2, 28.0 MHz splits a line by 1 mT. Vzz is the electric field gradient's principal value of largest size, and η is |Vxx − Vyy|/|Vzz|. In the methods other than HSE06, b and Vzz are from the principal values whose axes lie nearest to HSE06's. An atom's spin is the net spin, in electrons, of all the space that is nearer to it than to any other atom, so a vacancy's is shared among its neighbours. The parts by angular momentum are those within its PAW sphere, which misses much of a diffuse orbital and can take in some of a neighbour's. Places are in Å from the defect's middle. They and the axes are in the Cartesian frame of the primitive cell below. A small v is a vacancy.", "notes": ["In HSE06 31% of the net spin lies on the half of the cell's atoms that are furthest from the defect and from its main spins, so the cell is too small for this state, and its couplings would be quite different in a real crystal.", "In PBEsol on the mesh a level is partly filled, or a filled one lies above an empty one, so there the state isn't a gapped ground state at this spin.", "In PBEsol the largest coupling of the atom with the most spin differs between the one k-point and the mesh by 54% of the larger, so the other methods' values may be rough too.", "The quadrupole coupling of Al may be somewhat too small, through its PAW file."], "structure_in_HSE06": {"in_words": "One Al lies on a 4-fold site of Si, with 4 C at 1.97 to 2.01 Å.", "atoms_as_element_x_y_z_spin": ["Al 0.00 0.00 0.00 0.01", "C 1.60 0.91 -0.67 0.02", "C -0.01 -0.01 1.97 0.02", "C -1.63 0.91 -0.68 0.08", "C -0.01 -1.89 -0.68 0.12"]}, "spin_on_all_atoms_by_element": {"HSE06": {"Al": 0.01, "C": 0.97, "Si": 0.02}, "DD-PBE0": {"Al": 0.01, "C": 0.95, "Si": 0.04}, "r²SCAN": {"Al": 0.01, "C": 0.96, "Si": 0.02}, "PBEsol": {"Al": 0.01, "C": 0.91, "Si": 0.08}, "PBEsol on the mesh": {"Al": 0.01, "C": 0.9, "Si": 0.09}}, "isotopes": {"²⁷Al": {"I": "5/2", "γ/2π_MHz/T": 11.103, "Q_barn": 0.1466, "natural_abundance_percent": 100.0, "tests_on_radicals": {"with s-like spin": {"all_electron_a_in_HSE06_MHz": 640, "VASP's_error_percent": {"HSE06": -1, "r²SCAN": -5, "PBEsol": 0}}, "with pure p spin": {"all_electron_a_in_HSE06_MHz": -118, "VASP's_error_percent": {"HSE06": 4, "r²SCAN": 11, "PBEsol": -4}}, "VASP's_error_in_b_in_HSE06_percent": 0}}, "¹³C": {"I": "1/2", "γ/2π_MHz/T": 10.708, "natural_abundance_percent": 1.07, "tests_on_radicals": {"with s-like spin": {"all_electron_a_in_HSE06_MHz": 288, "VASP's_error_percent": {"HSE06": 1, "r²SCAN": 9, "PBEsol": 5}}, "with pure p spin": {"all_electron_a_in_HSE06_MHz": 83.2, "VASP's_error_percent": {"HSE06": 5, "r²SCAN": 40, "PBEsol": 19}}, "VASP's_error_in_b_in_HSE06_percent": 3}}, "²⁹Si": {"I": "1/2", "γ/2π_MHz/T": -8.465, "natural_abundance_percent": 4.6832, "tests_on_radicals": {"with s-like spin": {"all_electron_a_in_HSE06_MHz": -416, "VASP's_error_percent": {"HSE06": 1, "r²SCAN": -5, "PBEsol": 2}}, "with pure p spin": {"all_electron_a_in_HSE06_MHz": -145, "VASP's_error_percent": {"HSE06": 3, "r²SCAN": -15, "PBEsol": 8}}, "VASP's_error_in_b_in_HSE06_percent": -1}}}, "about_the_shells": "No symmetry was imposed on the runs. The approximate point group has those of the crystal's operations that keep the nearby atoms within 0.07 Å (0.2 Å in a flexible network, if its bonds match), and the main spins and their couplings within 15%, in HSE06 or on a mesh if one was run. Spins and tensors are averaged over it, since the supercell and its k-point often have less symmetry than the defect. Where they split like nuclei by more than that, the group found is too low. A shell is the nuclei of one element that lie about as far from the defect's middle and whose principal values match within about 5% of the largest, by symmetry or by chance. Its values are their mean, and its place, neighbours and axis are those of one of them. Only the defect's own atoms, those with the most spin and the most strongly coupled are given, and none that lies nearly as close to the defect's image in the next cell. The values are for one frozen structure, whose spin can be gathered on fewer atoms than ESR finds. A real centre that hops or tunnels between like distortions shows their average, and one on another of the host's sites may differ.", "shells": [{"nucleus": "²⁷Al", "count": 1, "role": "the defect's own", "caution": "Some of these results are doubtful; see the notes after them.", "place_Å": "0.00 0.00 0.00", "from_the_nearest_atom_with_the_most_spin_Å": 2.01, "neighbours": "4 C at 1.97 to 2.01 Å", "spin_on_each_atom": {"HSE06": 0.014, "DD-PBE0": 0.012, "r²SCAN": 0.011, "PBEsol": 0.011, "PBEsol on the mesh": 0.011}, "spin_in_its_sphere_in_HSE06": {"s": -0.002, "p": 0.009, "d": 0.006}, "isotropic_a_MHz": {"HSE06": -20.4, "DD-PBE0": -14.8, "r²SCAN": -9.51, "PBEsol": -5.89, "PBEsol on the mesh": -5.25}, "axial_b_MHz": {"HSE06": 4.61, "DD-PBE0": 3.85, "r²SCAN": 3.12, "PBEsol": 2.78, "PBEsol on the mesh": 1.1}, "principal_values_in_HSE06_MHz": [-25.2, -24.9, -11.2], "axis_of_b_in_HSE06": "-0.37 0.93 0.06", "quadrupole_coupling_eQVzz/h_MHz": {"HSE06": 4.19, "DD-PBE0": 3.7, "r²SCAN": 3.19, "PBEsol": 2.92, "PBEsol on the mesh": 2.21}, "η_in_HSE06": 0.45, "notes_on_the_results": {"caution": ["Between the one k-point and the mesh, PBEsol differs by over a third in this shell's largest hyperfine coupling, so every method is rough there."]}}, {"nucleus": "¹³C", "count": 1, "role": "the one with the most spin in HSE06", "caution": "Some of these results are doubtful; see the notes after them.", "place_Å": "-0.02 -1.89 -0.68", "neighbours": "3 Si at 1.85 to 1.86 Å and 1 Al at 2.01 Å", "spin_on_each_atom": {"HSE06": 0.116, "DD-PBE0": 0.097, "r²SCAN": 0.083, "PBEsol": 0.069, "PBEsol on the mesh": 0.046}, "spin_in_its_sphere_in_HSE06": {"s": 0.003, "p": 0.068}, "isotropic_a_MHz": {"HSE06": 9.29, "DD-PBE0": 6.7, "r²SCAN": 10.6, "PBEsol": 3.94, "PBEsol on the mesh": 2.03}, "core's_part_of_a_in_HSE06_MHz": -13.9, "axial_b_MHz": {"HSE06": 12.0, "DD-PBE0": 10.0, "r²SCAN": 8.66, "PBEsol": 6.97}, "principal_values_in_HSE06_MHz": [33.3, -2.71, -2.68], "axis_of_b_in_HSE06": "-0.22 0.96 0.17", "notes_on_the_results": {"caution": ["Between the one k-point and the mesh, PBEsol differs by over a third in this shell's largest hyperfine coupling, so every method is rough there."]}}, {"nucleus": "¹³C", "count": 1, "place_Å": "-1.63 0.91 -0.68", "from_the_nearest_atom_with_the_most_spin_Å": 3.23, "neighbours": "3 Si at 1.85 to 1.86 Å and 1 Al at 1.99 Å", "spin_on_each_atom": {"HSE06": 0.081, "DD-PBE0": 0.069, "r²SCAN": 0.06, "PBEsol": 0.052, "PBEsol on the mesh": 0.049}, "spin_in_its_sphere_in_HSE06": {"s": 0.002, "p": 0.048}, "isotropic_a_MHz": {"HSE06": 6.27, "DD-PBE0": 4.64, "r²SCAN": 7.91, "PBEsol": 2.86, "PBEsol on the mesh": 2.43}, "core's_part_of_a_in_HSE06_MHz": -9.98, "axial_b_MHz": {"HSE06": 8.64, "DD-PBE0": 7.36, "r²SCAN": 6.44, "PBEsol": 5.38, "PBEsol on the mesh": 3.63}, "principal_values_in_HSE06_MHz": [23.5, -2.39, -2.33], "axis_of_b_in_HSE06": "-0.56 0.82 -0.09"}, {"nucleus": "¹³C", "count": 1, "caution": "Some of these results are doubtful; see the notes after them.", "place_Å": "1.53 -4.47 -0.65", "from_the_nearest_atom_with_the_most_spin_Å": 3.01, "neighbours": "4 Si at 1.88 to 1.90 Å", "spin_on_each_atom": {"HSE06": 0.057, "DD-PBE0": 0.049, "r²SCAN": 0.044, "PBEsol": 0.038, "PBEsol on the mesh": 0.025}, "spin_in_its_sphere_in_HSE06": {"s": 0.002, "p": 0.036}, "isotropic_a_MHz": {"HSE06": 4.39, "DD-PBE0": 3.37, "r²SCAN": 6.7, "PBEsol": 2.25, "PBEsol on the mesh": 1.36}, "core's_part_of_a_in_HSE06_MHz": -7.4, "axial_b_MHz": {"HSE06": 6.39, "DD-PBE0": 5.55, "r²SCAN": 4.98, "PBEsol": 4.2, "PBEsol on the mesh": 1.8}, "principal_values_in_HSE06_MHz": [17.2, -2.02, -1.97], "axis_of_b_in_HSE06": "-0.35 0.93 0.08", "notes_on_the_results": {"caution": ["Between the one k-point and the mesh, PBEsol differs by over a third in this shell's largest hyperfine coupling, so every method is rough there."]}}, {"nucleus": "²⁹Si", "count": 1, "caution": "Some of these results are doubtful; see the notes after them.", "place_Å": "1.53 -2.67 -0.01", "from_the_nearest_atom_with_the_most_spin_Å": 1.86, "neighbours": "4 C at 1.86 to 1.90 Å", "spin_on_each_atom": {"HSE06": 0.004, "DD-PBE0": 0.004, "r²SCAN": 0.003, "PBEsol": 0.005, "PBEsol on the mesh": 0.004}, "spin_in_its_sphere_in_HSE06": {"s": -0.002, "p": 0.002, "d": 0.006}, "isotropic_a_MHz": {"HSE06": 15.2, "DD-PBE0": 11.6, "r²SCAN": 10.1, "PBEsol": 5.83, "PBEsol on the mesh": 3.71}, "axial_b_MHz": {"HSE06": -1.61, "DD-PBE0": -1.35, "r²SCAN": -1.11, "PBEsol": -1.0, "PBEsol on the mesh": -0.56}, "principal_values_in_HSE06_MHz": [17.1, 16.5, 12.0], "axis_of_b_in_HSE06": "-0.55 0.83 -0.07", "notes_on_the_results": {"caution": ["Between the one k-point and the mesh, PBEsol differs by over a third in this shell's largest hyperfine coupling, so every method is rough there."]}}, {"nucleus": "¹³C", "count": 1, "caution": "Some of these results are doubtful; see the notes after them.", "place_Å": "-3.10 3.55 -0.65", "from_the_nearest_atom_with_the_most_spin_Å": 6.25, "neighbours": "4 Si at 1.89 to 1.90 Å", "spin_on_each_atom": {"HSE06": 0.049, "DD-PBE0": 0.043, "r²SCAN": 0.039, "PBEsol": 0.034, "PBEsol on the mesh": 0.024}, "spin_in_its_sphere_in_HSE06": {"s": 0.002, "p": 0.031}, "isotropic_a_MHz": {"HSE06": 3.72, "DD-PBE0": 2.91, "r²SCAN": 5.88, "PBEsol": 1.95, "PBEsol on the mesh": 1.36}, "core's_part_of_a_in_HSE06_MHz": -6.4, "axial_b_MHz": {"HSE06": 5.53, "DD-PBE0": 4.86, "r²SCAN": 4.38, "PBEsol": 3.74, "PBEsol on the mesh": 1.88}, "principal_values_in_HSE06_MHz": [14.8, -1.83, -1.8], "axis_of_b_in_HSE06": "-0.49 0.87 -0.03", "notes_on_the_results": {"caution": ["Between the one k-point and the mesh, PBEsol differs by over a third in this shell's largest hyperfine coupling, so every method is rough there."]}}, {"nucleus": "²⁹Si", "count": 1, "place_Å": "-1.55 2.65 -0.01", "from_the_nearest_atom_with_the_most_spin_Å": 4.83, "neighbours": "4 C at 1.86 to 1.90 Å", "spin_on_each_atom": {"HSE06": 0.005, "DD-PBE0": 0.005, "r²SCAN": 0.004, "PBEsol": 0.005, "PBEsol on the mesh": 0.004}, "spin_in_its_sphere_in_HSE06": {"s": -0.001, "p": 0.003, "d": 0.005}, "isotropic_a_MHz": {"HSE06": 12.4, "DD-PBE0": 9.62, "r²SCAN": 8.11, "PBEsol": 4.78, "PBEsol on the mesh": 3.95}, "axial_b_MHz": {"HSE06": -1.84, "DD-PBE0": -1.57, "r²SCAN": -1.29, "PBEsol": -1.16, "PBEsol on the mesh": -0.43}, "principal_values_in_HSE06_MHz": [14.5, 14.0, 8.74], "axis_of_b_in_HSE06": "-0.30 0.95 0.09"}, {"nucleus": "²⁹Si", "count": 2, "place_Å": "-1.55 -2.68 -0.01", "from_the_nearest_atom_with_the_most_spin_Å": 1.85, "neighbours": "4 C at 1.85 to 1.90 Å", "spin_on_each_atom": {"HSE06": 0.0, "DD-PBE0": 0.001, "r²SCAN": 0.0, "PBEsol": 0.002, "PBEsol on the mesh": 0.002}, "spin_in_its_sphere_in_HSE06": {"s": -0.001, "p": -0.002, "d": 0.004}, "isotropic_a_MHz": {"HSE06": 11.6, "DD-PBE0": 9.16, "r²SCAN": 8.79, "PBEsol": 5.23, "PBEsol on the mesh": 3.85}, "axial_b_MHz": {"HSE06": -0.3, "DD-PBE0": -0.3, "r²SCAN": -0.29, "PBEsol": -0.3, "PBEsol on the mesh": -0.13}, "principal_values_in_HSE06_MHz": [12.0, 11.7, 11.0], "axis_of_b_in_HSE06": "0.14 0.98 -0.17"}], "agreement_between_methods": {"about": "Each is against HSE06. The overlap is 1 − Σ|s − s′|/Σ(|s| + |s′|) over all atoms, and is 1 where their spins are the same. The counts and the mean are over the shells above that have a principal value of 5 MHz or more in HSE06, and the mean is of the changes' sizes, in the principal value whose axis lies nearest to that of HSE06's largest.", "DD-PBE0": {"overlap_of_the_atoms'_spins": 0.94, "shells_with_the_same_sign_of_a": "8 of 8", "same_strongest_shell": true, "mean_change_in_the_largest_principal_value_percent": 20}, "r²SCAN": {"overlap_of_the_atoms'_spins": 0.9, "shells_with_the_same_sign_of_a": "8 of 8", "same_strongest_shell": true, "mean_change_in_the_largest_principal_value_percent": 22}, "PBEsol": {"overlap_of_the_atoms'_spins": 0.85, "shells_with_the_same_sign_of_a": "8 of 8", "same_strongest_shell": true, "mean_change_in_the_largest_principal_value_percent": 50}}, "host_crystal": {"space_group": "P6_3mc", "primitive_cell_Å": ["3.0779 0.0000 0.0000", "-1.5390 2.6655 0.0000", "0.0000 0.0000 10.0772"], "supercell_matrix": [[0, 4, 0], [2, -1, -1], [-5, -2, 0]], "nearest_image_Å": 12.3}, "run_times": ["a rough start in PBEsol or PBEsol+U, an HSE06 relaxation, and the couplings in HSE06 and then in the three other methods, and in PBEsol on a mesh, in VASP (160 atoms): 2,315 s on 16 vCPUs (Intel Xeon)."]}